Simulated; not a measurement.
{"step": "Ir(CH2CHCHCH2)(Cp)* → Ir(cyclo[CCHCHCHCH])(CH2CHCHCH2)* + H*", "covered_by": "(Cp)*, 3 in the cell, or 1.6 a nm²", "abbreviations": {"Cp": "cyclopentadienyl, C5H5"}, "face": "Ir(211)", "about": "Part of a network of reactions for the thermal atomic layer deposition of Ir on itself. The slab was cut from the crystal at rev-vdW-DF2's lattice (a = 3.859 Å), and is 8.5 Å thick, with its lowest 50% of atoms held. It has (111) terraces three atoms wide, between (100) steps. In rev-vdW-DF2's tests of this slab with Cl, CO and an adatom, a finer k-mesh than the energies' moved an energy of adsorption by up to 0.008 eV (0.4%), a wider cell (where the site was the same) by 0.009 eV (0.5%), and more held layers by 0.02 eV (1.2%), where the percentages are of those energies' mean size.", "method": "Plane-wave PAW DFT in our DFT code. rev-vdW-DF2 made the structures and vibrations, from starts that learned potentials proposed, and r²SCAN+rVV10, optB88-vdW and RPBE are single points on those structures. optB88-vdW is close kin to rev-vdW-DF2, so their agreement shows little. RPBE has no dispersion, so it binds large fragments too weakly, to the slab and to each other. A star marks what is adsorbed. Energies are electronic, with no zero-point energy unless they say so. PET-MAD ran with D3 dispersion. The slab is Ir120, with its lowest 60 atoms held, in a cell of 1.82 nm² by 27.5 Å, with a dipole correction. Its k-mesh is 2×2 shifted for structures and 2×2 shifted for energies, which are extrapolated from a Gaussian smearing of 0.2 eV. Each energy had a search for lower electronic states. rev-vdW-DF2's also tested for a magnet, and the other methods have spin only where it found one. In a bond or a structure the slab's atoms are marked (s) and the layer's (l), and z is from the slab's highest atom under the layer alone. Atoms count as bonded within 1.22 times the sum of their covalent radii plus 0.1 Å, and hollows of different stacking aren't told apart. Wavenumbers are with the slab held still, so by the reduced mass the stretch of a bond to one of its atoms is too low, by up to about half where that atom is much the lighter. The layer is held still too, so the stretch of a heavy atom's bond to one of its light atoms can be several times too low. The layer's copies are spectators, and whatever the equation names is added to them. Every structure has that same count, which stay whole on the slab but are arranged anew, and its energy is taken against the layer alone, as its own search arranged it, which needn't be the lowest way. What is added can squeeze the spectators into the rest of a small cell, which can cost more than on a wide face at this coverage. Only a metal atom that is added, bare or in a complex, may bond to spectators, and not if one of its ligands is their like. Any other bond to one counts as another species, and so as another step. Whether such a layer would form, or last at a process's temperature, isn't tested here. Each reactant and product is at its lowest found, in a cell of its own with the whole layer. But Ir(CH2CHCHCH2)(Cp)* was sought by landing the free molecule, so a lower form may lie behind a barrier. A path may pass through such a form, and the values still count from the given one.", "the_layer_alone_in_rev-vdW-DF2": {"copies_by_their_bonds": {"C to 1 Ir (×5)": 3}}, "search": "The learned potential PET-MAD began 18 scans and 40 guesses with the bonds half made, tried tops in 112 further arrangements of the spectators, and refined the lowest. A further search put DFT's top on the clean face among the spectators. DFT tried only the lowest few paths, and a lower one may exist. Moves between sites, of the spectators too, are taken to be faster than the step.", "known_errors": ["Against 15 barriers of small molecules on Ru, Rh, Ir and NiAl, derived from measurements (three are those of functionals that match molecular beams, one of them RPBE), the mean absolute error was 0.41 eV (46% of the mean size) in rev-vdW-DF2, 0.50 (55%) in r²SCAN+rVV10, 0.35 (39%) in optB88-vdW and 0.16 (18%) in RPBE. On average rev-vdW-DF2 put the 7 from the gas 0.56 eV (77%) too low, the 5 splittings on the surface 0.29 eV (31%) too low and the 3 recombinations 0.28 eV (22%) too high. In rev-vdW-DF2, 29 differences between them of over 0.2 eV (0.87 on average) were 58% off, and 86% had the right sign. So rev-vdW-DF2 missed our pass mark (0.2 eV and 25%, with differences under 50% off and 85% right in sign). RPBE met it. Trends between faces are barely tested. No measured case had a halogen, a precursor or a large ligand, or was on Mo or a silicide.", "In all 26 whole reactions that were checked against tabulated enthalpies (of metal halides, carbonyls and RuO₄), all four methods put the way from the gaseous precursor to the film too far uphill, by a mean 1.6 to 1.9 eV a molecule (47% to 57% of the mean size). Their spread doesn't show this error, and how it's shared among the steps is unknown.", "That check is of clean faces. Among spectators only two values were checked, water's binding among O on Ru and CO's barrier to burning among O on Rh (with 0.44 of a layer, against the measured 0.5), and the mean absolute error was 0.18 eV (20% of the mean size) in rev-vdW-DF2, 0.33 (37%) in r²SCAN+rVV10, 0.18 (21%) in optB88-vdW and 0.27 (30%) in RPBE. These are too few for a pass.", "A lower arrangement may exist. A fragment that is no step's reactant has seldom had such a start.", "Of 161 random states and tops on covered faces, a search twice as long from another seed found one lower by over 0.1 eV for 29 (18%), by 1.12 eV at most, and only a higher one for 25. It found one for 1 of the 2 that had none.", "In 14 random cases with no spin in the narrower cells, VASP's r²SCAN+rVV10 gave the saddles' heights over their two ends within 0.008 eV of this program's on average (1.0% of their mean size), and 0.04 eV at worst."], "outcome": "The top is a saddle that was converged on DFT's forces, with a negative curvature along its mode. DFT relaxations from its two sides gave the structures before and after it. Those could stop at 0.05 eV/Å, so either may be a shelf and no true minimum.", "top_above_the_reactants_eV": {"covered": {"rev-vdW-DF2": 0.82, "r²SCAN+rVV10": 0.64, "optB88-vdW": 1.11, "RPBE": 1.95, "range": "1.31 eV, 116% of their mean size (0.47 eV without RPBE)"}, "clean": {"r²SCAN+rVV10": 0.3, "optB88-vdW": 0.35, "RPBE": 0.35}}, "top_above_the_free_molecule_eV": {"covered": {"rev-vdW-DF2": -2.98, "r²SCAN+rVV10": -3.67, "optB88-vdW": -2.74, "RPBE": 0.48, "range": "4.15 eV, 168% of their mean size (0.93 eV without RPBE)", "signs": "differ, but only by RPBE's"}, "clean": {"rev-vdW-DF2": -4.16, "r²SCAN+rVV10": -4.81, "optB88-vdW": -3.95, "RPBE": -1.49}}, "rise_of_the_top_from_the_clean_face_eV": {"r²SCAN+rVV10": 1.14, "optB88-vdW": 1.2, "RPBE": 1.97, "signs": "agree"}, "entrance": "PET-MAD pressed the molecule through the layer onto the slab and lifted it off in several ways, and DFT relaxed only the highest point of the lowest one or two, with the height of its centre held and springs that keep its bonds from stretching far, which can raise it. A point whose layer then moved by over 0.8 Å is passed over, so the easiest way in may be lower. It lay 4.6 Å from the slab, and at -0.26 eV against the free molecule in rev-vdW-DF2. So no clear barrier over the gas was seen, but the potential may hide one further in. The layer moved by up to 0.8 Å in that relaxation, so a point further in may lie higher.", "rates": {"about": "By transition-state theory, at kT/h over the highest in free energy of the top and the two sides, with no tunnelling, diffusion or count of equivalent paths. Where two fragments meet, a constant is per site, and is to be multiplied by both coverages. The adsorbate's atoms vibrate harmonically on a rigid slab, with imaginary modes and those under 50 cm⁻¹ raised to that, which understates the entropy of what is loosely bound. They leave out the layer's own vibrations and the entropy of its arrangements. The products apart have no energy here, so no rise to them is counted.", "°C": [200, 300, 400], "forward": {"rev-vdW-DF2_zero_point_change_to_the_top_eV": -0.2, "rev-vdW-DF2_prefactor_over_the_top_at_300_°C_per_s": "3.8e+11", "log10_rate_constant_per_s": {"rev-vdW-DF2": [4.9, 6.1, 7.0], "r²SCAN+rVV10": [6.9, 7.7, 8.4], "optB88-vdW": [1.8, 3.6, 4.8], "RPBE": [-7.1, -3.8, -1.5], "range": [14.0, 11.5, 9.9], "range_without_RPBE": [5.1, 4.1, 3.6]}}, "from_the_gas": {"about": "Of an ideal gas that is trapped at every collision, and then either leaves or takes this step, on 15 sites a nm². It assumes a free way to where the path begins, which may be a ready hole in the layer, so the real chance may be orders of magnitude lower.", "collisions_per_site_and_s_at_10_Pa": [4600.0, 4200.0, 3800.0], "log10_chance_per_collision_if_the_way_in_is_free": {"rev-vdW-DF2": [0.0, 0.0, 0.0], "r²SCAN+rVV10": [0.0, 0.0, 0.0], "optB88-vdW": [0.0, 0.0, 0.0], "RPBE": [-10.1, -9.4, -8.8], "range": [10.1, 9.4, 8.8], "range_without_RPBE": [0.0, 0.0, 0.0]}}}, "in_rev-vdW-DF2": {"apart": {"Ir(CH2CHCHCH2)(Cp)*": "Ir to 3 Ir; C to 1 Ir (×3)", "H*": "H to 2 Ir"}, "along_the_path": {"before": {"eV_against_the_top_on_the_structures_mesh": -0.2, "parting_C14–H15_Å": 1.14, "bonded": "Ir to 5 Ir; C to 1 Ir (×4); C to 2 Ir"}, "top": {"eV_against_the_top_on_the_structures_mesh": 0.0, "parting_C14–H15_Å": 1.5, "bonded": "Ir to 5 Ir; C to 1 Ir (×4); C to 2 Ir; H to 1 Ir"}, "after": {"eV_against_the_top_on_the_structures_mesh": -0.4, "parting_C14–H15_Å": 2.34, "bonded": "Ir to 5 Ir; C to 1 Ir (×4); C to 2 Ir; H to 1 Ir"}}, "at_the_top": {"bonds_to_the_slab_Å": {"Ir1–Ir(s)": [2.66, 2.68, 2.7, 2.73, 2.86], "C2–Ir(s)": [2.14], "C5–Ir(s)": [2.29], "C9–Ir(s)": [2.12], "C12–Ir(s)": [2.14], "C14–Ir(s)": [2.13, 2.13], "H15–Ir(s)": [1.69]}, "own_bonds_Å": {"C2–C5": 1.44, "Ir1–C7": 2.23, "C5–C7": 1.52, "C7–C9": 1.51, "C12–C14": 1.47, "Ir1–C16": 2.34, "C14–C16": 1.49, "Ir1–C18": 2.16, "C16–C18": 1.43, "Ir1–C20": 2.34, "C12–C20": 1.48, "C18–C20": 1.44}, "bader_charge_e": -0.45, "bader_charges_e": {"Ir1": 0.23, "C2": -0.12, "C5": -0.08, "C7": -0.08, "C9": -0.11, "C12": -0.09, "C14": -0.2, "C16": -0.06, "C18": -0.1, "C20": -0.09}, "work_function_eV": {"the_layer_alone": 4.24, "with_it": 3.9}, "wavenumbers_cm-1": "830i 83 107 124 141 178 195 209 220 272 279 300 317 346 434 436 451 464 528 580 584 599 716 729 752 769 782 792 809 826 879 880 910 935 954 960 978 1023 1041 1045 1077 1108 1110 1166 1222 1234 1252 1324 1341 1347 1400 1424 1816 2825 2956 2967 3004 3069 3071 3072 3098 3112 3128", "to_the_nearest_spectators_Å": ["H3–H(l) 1.81", "H11–H(l) 2.06", "H4–H(l) 2.23"], "structure_Å": "Ir1 0.00 0.00 0.76; C2 4.34 -0.64 2.15; H3 4.44 -1.65 2.55; H4 5.05 0.07 2.59; C5 3.04 -0.15 1.78; H6 2.89 0.92 1.95; C7 1.75 -0.95 1.76; H8 1.37 -0.99 2.80; C9 1.91 -2.35 1.23; H10 2.61 -2.94 1.85; H11 0.94 -2.85 1.23; C12 -2.51 0.95 2.03; H13 -3.51 0.90 2.45; C14 -1.94 2.14 1.37; H15 -2.72 3.38 1.69; C16 -0.48 2.10 1.67; H17 0.20 2.92 1.41; C18 -0.21 1.08 2.63; H19 0.67 1.01 3.28; C20 -1.37 0.23 2.65; H21 -1.49 -0.62 3.31; Ir(s) -0.27 1.21 -1.59; Ir(s) 0.27 -1.49 -1.47; Ir(s) 2.10 0.34 -0.86; Ir(s) -2.50 0.68 -0.09; Ir(s) -1.95 -1.90 -0.11; Ir(s) 4.43 -0.59 0.02; Ir(s) 2.68 -2.41 -0.75; Ir(s) -2.95 3.44 0.01; H(l) 4.19 -3.45 2.58; H(l) 1.27 -4.85 1.58; H(l) 4.83 2.27 2.32"}}, "run_times": ["a search for a fragment's layers with the learned potential PET-MAD (220 atoms): 7,544 s on 16 vCPUs (AMD EPYC).", "anneals by molecular dynamics, and relaxations with a learned potential, and not DFT (150 atoms): 92 s on one shared H100.", "relaxations with a learned potential, and not DFT (150 atoms): 2 s on one shared H100.", "rev-vdW-DF2 relaxation of a slab in our DFT code, 4 runs (150 atoms): 554 to 1,380 s each on 16 vCPUs (AMD EPYC).", "rev-vdW-DF2 single point on a slab in our DFT code, with a search for lower electronic states, 3 runs (150 to 171 atoms): 99 to 564 s each on 16 vCPUs (AMD EPYC).", "a search for a fragment's poses with the learned potential PET-MAD (141 atoms): 1,799 s on 16 vCPUs (AMD EPYC).", "a search for a step's saddles with the learned potential PET-MAD, 3 runs (141 to 171 atoms): 917 to 3,980 s each on 16 vCPUs (AMD EPYC, Intel Xeon).", "a search for a fragment's poses among spectators with the learned potential PET-MAD (171 atoms): 3,075 s on 16 vCPUs (Intel Xeon).", "rev-vdW-DF2 search for a saddle and its ends in our DFT code, with the learned potential PET-MAD choosing the steps, 3 runs (171 atoms): 1,864 to 4,319 s each on 16 vCPUs (AMD EPYC, Intel Xeon).", "r²SCAN+rVV10 single point on a slab in our DFT code, with a search for lower electronic states, 2 runs (150 to 171 atoms): 309 to 412 s each on 16 vCPUs (AMD EPYC).", "optB88-vdW single point on a slab in our DFT code, with a search for lower electronic states, 2 runs (150 to 171 atoms): 145 to 197 s each on 16 vCPUs (AMD EPYC).", "RPBE single point on a slab in our DFT code, with a search for lower electronic states, 2 runs (150 to 171 atoms): 76 to 123 s each on 16 vCPUs (AMD EPYC).", "rev-vdW-DF2 force constants of an adsorbate by finite differences in our DFT code, 4 runs (171 atoms): 1,825 to 5,144 s each on 16 vCPUs (Intel Xeon)."]}